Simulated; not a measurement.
{"step": "Rh(CH3C(O)CHC(CH2)O)(cod)* → Rh(cod)* + CH3C(O)CHC(CH2)O*", "abbreviations": {"cod": "1,5-cyclooctadiene, C8H12"}, "face": "Rh(211)", "about": "Part of a network of reactions for the thermal atomic layer deposition of Rh on itself. The slab was cut from the crystal at rev-vdW-DF2's lattice (a = 3.811 Å), and is 8.4 Å thick, with its lowest 50% of atoms held. It has (111) terraces three atoms wide, between (100) steps. In rev-vdW-DF2's tests of this slab with Cl, CO and an adatom, a finer k-mesh than the energies' moved an energy of adsorption by up to 0.02 eV (1.3%), a wider cell (where the site was the same) by 0.006 eV (0.4%), and more held layers by 0.03 eV (1.7%), where the percentages are of those energies' mean size. The clean slab has no moment in rev-vdW-DF2, but r²SCAN+rVV10 has a magnetic state that is 2 meV an atom lower, which isn't used.", "method": "Plane-wave PAW DFT in our DFT code. rev-vdW-DF2 made the structures and vibrations, from starts that learned potentials proposed, and r²SCAN+rVV10, optB88-vdW and RPBE are single points on those structures. optB88-vdW is close kin to rev-vdW-DF2, so their agreement shows little, and RPBE has no dispersion, so it binds large fragments too weakly. A star marks what is adsorbed. Each fragment is alone in its cell on a clean face, where a film that grows is crowded and rough. Energies are electronic, with no zero-point energy unless they say so. The slab is Rh120, with its lowest 60 atoms held, in a cell of 1.78 nm² by 27.5 Å, with a dipole correction. Its k-mesh is 2×2 shifted for structures and 2×2 shifted for energies, which are extrapolated from a Gaussian smearing of 0.2 eV. Each energy had a search for lower electronic states. rev-vdW-DF2's also tested for a magnet, and the other methods have spin only where it found one. Wavenumbers are with the slab held still, so by the reduced mass the stretch of a bond to one of its atoms is too low, by up to about half where that atom is much the lighter. Reactants and products are each at their lowest found, and apart, from runs that aren't among those timed here. Atoms count as bonded within 1.22 times the sum of their covalent radii plus 0.1 Å, and hollows of different stacking aren't told apart.", "search": "The learned potential PET-MAD began 32 scans, and refined the lowest, which it also tried at 24 other places. Another learned potential climbed from 32 copies of the lowest tops. DFT tried 4 of the lowest paths, and a lower one may exist. Moves between sites and conformers are taken to be faster than the step. One calculator jumped between all these structures, which is the likely cause of any warning on its trajectory's energy.", "known_errors": ["Against 15 barriers of small molecules on Ru, Rh, Ir and NiAl, derived from measurements (three are those of functionals that match molecular beams, one of them RPBE), the mean absolute error was 0.41 eV (46% of the mean size) in rev-vdW-DF2, 0.50 (55%) in r²SCAN+rVV10, 0.35 (39%) in optB88-vdW and 0.16 (18%) in RPBE. On average rev-vdW-DF2 put the 7 from the gas 0.56 eV (77%) too low, the 5 splittings on the surface 0.29 eV (31%) too low and the 3 recombinations 0.28 eV (22%) too high. In rev-vdW-DF2, 29 differences between them of over 0.2 eV (0.87 on average) were 58% off, and 86% had the right sign. So rev-vdW-DF2 missed our pass mark (0.2 eV and 25%, with differences under 50% off and 85% right in sign). RPBE met it. Trends between faces are barely tested. No measured case had a halogen, a precursor or a large ligand, or was on Mo or a silicide.", "In all 26 whole reactions that were checked against tabulated enthalpies (of metal halides, carbonyls and RuO₄), all four methods put the way from the gaseous precursor to the film too far uphill, by a mean 1.6 to 1.9 eV a molecule (47% to 57% of the mean size). Their spread doesn't show this error, and how it's shared among the steps is unknown.", "A random 162 steps were searched again on PET-MAD alone, about three times as hard and from another seed. In rev-vdW-DF2 its top was over 0.1 eV lower (about 14% of a typical barrier) in 24, and that much higher in 11. Only 10 of the lower ones were converged saddles that lead to the products, and those were at most 0.5 eV lower.", "As a test of the program alone, VASP made r²SCAN+rVV10 single points on the same structures for 1099 steps of smaller fragments without spin. Its barriers differed from our DFT code's by a mean 0.004 eV (0.6% of their mean size), and by at most 0.03."], "outcome": "The top is a saddle that was converged on DFT's forces, with a negative curvature along its mode. DFT relaxations from its two sides gave the structures before and after it. Those could stop at 0.05 eV/Å, so either may be a shelf and no true minimum.", "top_above_the_reactants_eV": {"rev-vdW-DF2": 0.75, "r²SCAN+rVV10": 0.83, "optB88-vdW": 0.71, "RPBE": 0.75, "range": "0.12 eV, 16% of their mean size (0.12 eV without RPBE)"}, "reaction_energy_eV": {"rev-vdW-DF2": -0.46, "r²SCAN+rVV10": -0.4, "optB88-vdW": -0.49, "RPBE": -0.9, "range": "0.50 eV, 89% of their mean size (0.09 eV without RPBE)", "signs": "agree"}, "rates": {"about": "By transition-state theory, at kT/h over the highest in free energy of the top and the two sides, with no tunnelling, diffusion or count of equivalent paths. Where two fragments meet, a constant is per site, and is to be multiplied by both coverages. The adsorbate's atoms vibrate harmonically on a rigid slab, with imaginary modes and those under 50 cm⁻¹ raised to that, which understates the entropy of what is loosely bound.", "°C": [200, 300, 400], "forward": {"rev-vdW-DF2_zero_point_change_to_the_top_eV": -0.04, "rev-vdW-DF2_prefactor_over_the_top_at_300_°C_per_s": "5.6e+12", "log10_rate_constant_per_s": {"rev-vdW-DF2": [5.1, 6.5, 7.4], "r²SCAN+rVV10": [4.2, 5.7, 6.8], "optB88-vdW": [5.6, 6.9, 7.8], "RPBE": [5.1, 6.5, 7.5], "range": [1.4, 1.2, 1.0], "range_without_RPBE": [1.4, 1.2, 1.0]}}, "backward": {"rev-vdW-DF2_zero_point_change_to_the_top_eV": -0.07, "rev-vdW-DF2_prefactor_over_the_top_at_300_°C_per_s": "7.9e+11", "log10_rate_constant_per_s": {"rev-vdW-DF2": [-0.3, 1.8, 3.4], "r²SCAN+rVV10": [-0.6, 1.6, 3.2], "optB88-vdW": [-0.1, 2.0, 3.5], "RPBE": [-5.0, -2.0, 0.1], "range": [4.9, 4.0, 3.4], "range_without_RPBE": [0.5, 0.4, 0.3]}}}, "in_rev-vdW-DF2": {"apart": {"Rh(CH3C(O)CHC(CH2)O)(cod)*": "Rh to 5 Rh; C to 1 Rh (×3); O to 1 Rh (×2); C to 2 Rh; H to 1 Rh", "Rh(cod)*": "Rh to 5 Rh", "CH3C(O)CHC(CH2)O*": "C to 1 Rh (×4); O to 1 Rh (×2)"}, "along_the_path": {"before": {"eV_against_the_top_on_the_structures_mesh": -0.09, "parting_Rh1–O14_Å": 2.21, "bonded": "Rh to 5 Rh; C to 1 Rh (×4); O to 1 Rh"}, "top": {"eV_against_the_top_on_the_structures_mesh": 0.0, "parting_Rh1–O14_Å": 2.35, "bonded": "Rh to 5 Rh; C to 1 Rh (×5); O to 1 Rh; H to 1 Rh"}, "after": {"eV_against_the_top_on_the_structures_mesh": -0.42, "parting_Rh1–O14_Å": 3.25, "bonded": "Rh to 5 Rh; C to 1 Rh (×5); O to 1 Rh (×2); H to 1 Rh"}}, "at_the_top": {"bonds_to_the_slab_Å": {"Rh1–Rh(s)": [2.66, 2.68, 2.69, 2.71, 2.77], "C2–Rh(s)": [2.14], "C5–Rh(s)": [2.22], "O6–Rh(s)": [2.02], "C7–Rh(s)": [2.42], "C9–Rh(s)": [2.48], "H26–Rh(s)": [2.01], "C27–Rh(s)": [2.11]}, "own_bonds_Å": {"C2–C5": 1.44, "C5–O6": 1.32, "C5–C7": 1.45, "C7–C9": 1.46, "C9–C10": 1.51, "Rh1–O14": 2.35, "C9–O14": 1.28, "Rh1–C15": 2.29, "Rh1–C17": 2.21, "C15–C17": 1.39, "C17–C19": 1.51, "C19–C22": 1.54, "Rh1–C25": 2.15, "C22–C25": 1.53, "C25–H26": 1.14, "C25–C27": 1.48, "C27–C29": 1.52, "C15–C32": 1.5, "C29–C32": 1.54}, "bader_charge_e": -0.5, "bader_charges_e": {"Rh1": 0.33, "C2": -0.11, "C5": 0.63, "O6": -1.02, "C7": -0.12, "C9": 0.76, "C10": -0.01, "O14": -1.07, "C15": -0.08, "C17": -0.07, "C19": 0.05, "C22": 0.05, "C25": -0.12, "C27": -0.09, "C29": 0.05, "C32": 0.03}, "work_function_eV": {"clean": 5.14, "with_it": 4.38}, "d_band_centre_of_the_bonded_atoms_when_clean_eV": -1.74, "largest_move_of_a_slab_atom_Å": 0.11, "wavenumbers_cm-1": "49i 58 65 91 101 118 121 127 133 137 153 186 200 205 222 232 252 255 279 307 310 334 357 376 377 398 453 471 479 515 551 622 628 636 665 697 743 765 774 780 809 840 855 856 870 881 907 944 945 950 959 968 987 988 1011 1052 1086 1111 1150 1151 1152 1186 1201 1208 1214 1248 1264 1292 1297 1300 1310 1311 1330 1346 1350 1365 1393 1396 1415 1418 1423 1426 1449 1491 2475 2654 2821 2870 2887 2892 2900 2925 2934 2937 2961 2987 3000 3012 3019 3040 3047 3113", "structure_Å": "Rh1 0.00 0.00 0.92; C2 5.93 -2.86 2.07; H3 5.97 -3.84 2.54; H4 6.84 -2.25 2.15; C5 4.67 -2.15 2.02; O6 4.62 -0.83 2.01; C7 3.49 -2.98 1.81; H8 3.61 -4.03 2.07; C9 2.10 -2.54 1.74; C10 1.07 -3.61 2.04; H11 0.93 -3.65 3.14; H12 0.10 -3.34 1.58; H13 1.38 -4.60 1.69; O14 1.76 -1.31 1.76; C15 0.07 1.99 2.06; H16 0.66 2.63 1.39; C17 0.76 0.99 2.74; H18 1.84 0.91 2.56; C19 0.23 0.29 3.97; H20 1.06 -0.17 4.52; H21 -0.21 1.04 4.65; C22 -0.81 -0.80 3.63; H23 -1.56 -0.90 4.44; H24 -0.29 -1.77 3.56; C25 -1.55 -0.58 2.30; H26 -2.03 -1.58 2.04; C27 -2.57 0.48 2.16; H28 -3.60 0.10 2.23; C29 -2.38 1.75 2.98; H30 -3.30 2.35 2.94; H31 -2.24 1.47 4.04; C32 -1.21 2.64 2.51; H33 -0.96 3.37 3.30; H34 -1.57 3.28 1.66; Rh(s) -0.20 1.35 -1.39; Rh(s) 0.33 -1.30 -1.37; Rh(s) 2.20 0.47 -0.69; Rh(s) -2.41 0.86 0.09; Rh(s) -1.83 -1.80 0.05; Rh(s) 5.18 -3.10 0.08; Rh(s) 4.64 -0.37 0.05; Rh(s) 2.70 -2.22 -0.64"}}, "notes": ["Whatever has over nine atoms other than H is in a wider cell than the rest. Each energy is taken against its own cell's clean slab."], "run_times": ["a search for a fragment's poses with the learned potential PET-MAD (154 atoms): 1,316 s on 16 vCPUs (Intel Xeon).", "a search for a step's saddles with the learned potential PET-MAD (154 atoms): 1,422 s on 16 vCPUs (Intel Xeon).", "rev-vdW-DF2 search for a saddle and its ends in our DFT code, with the learned potential PET-MAD choosing the steps, 3 runs (154 atoms): 1,407 to 4,758 s each on 16 vCPUs (AMD EPYC, Intel Xeon).", "rev-vdW-DF2 relaxation of a slab in our DFT code (120 atoms): 124 s on 16 vCPUs (AMD EPYC).", "rev-vdW-DF2 single point on a slab in our DFT code, with a search for lower electronic states, 3 runs (120 to 154 atoms): 92 to 729 s each on 16 vCPUs (AMD EPYC).", "r²SCAN+rVV10 single point on a slab in our DFT code, with a search for lower electronic states, 2 runs (120 to 154 atoms): 231 to 308 s each on 16 vCPUs (AMD EPYC).", "optB88-vdW single point on a slab in our DFT code, with a search for lower electronic states, 2 runs (120 to 154 atoms): 150 to 167 s each on 16 vCPUs (AMD EPYC).", "RPBE single point on a slab in our DFT code, with a search for lower electronic states, 2 runs (120 to 154 atoms): 76 to 350 s each on 16 vCPUs (AMD EPYC, Intel Xeon).", "searches for saddles and their ends with a learned potential, and not DFT (154 atoms): 32 s on one shared H100.", "rev-vdW-DF2 force constants of an adsorbate by finite differences in our DFT code, 6 runs (154 atoms): 2,208 to 5,566 s each on 16 vCPUs (AMD EPYC, Intel Xeon)."]}